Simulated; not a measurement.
{"formula": "TiRuPt", "space_group": "Cm", "property": "relaxed structure and formation energy", "method": {"name": "r²SCAN", "program": "dft", "known_error": "On alloys and other crystals with few anions or none in our tests, it missed measured formation enthalpies by 0.05 eV per atom and volumes by 1.5% on average. Its competing phases and elements may have used any of our builds. Put on one zero, their energies agreed within 0.13 meV per atom in nine of ten, but about one magnetic run in fifty ended in another state."}, "notes": ["A learned potential took the relaxation's first steps, and DFT finished it. No distortion of lower symmetry was looked for, except any that an order of spins or orbitals brings, so the crystal may be unstable against one.", "The values with spin–orbit coupling rest on a further run, with no atom moved. All the others leave it out.", "The hull is built from a list of measured and predicted phases of these elements, in the same method. Most of those were relaxed by a learned potential and then loosely by DFT, which in a few left the potential's cell as it was.", "In our tests the cohesive energies of 22 transition metals missed by 0.4 eV per atom on average, and a compound carries its elements' errors in proportion.", "The states at the Fermi level are averaged over about 0.1 eV.", "A label such as Ti1 counts that element's sites, in the structure's order.", "The formation energy is relative to ω-Ti (lower in r²SCAN than its usual form), hcp Ru and fcc Pt.", "Our list of phases has no other structure of this formula, so none was compared."], "structure": {"cell": {"a": 8.67, "b": 3.9, "c": 5.427, "beta": 106.55}, "sites": [["Ti", "2a", 0, 0, 0], ["Ti", "2a", 0.2977, 0, 0.6123], ["Ru", "2a", 0.3244, 0, 0.1322], ["Ru", "2a", 0.6457, 0, 0.2971], ["Pt", "2a", 0.6534, 0, 0.8039], ["Pt", "2a", 0.9742, 0, 0.4811]], "relaxed_in": "r²SCAN", "before_relaxation": {"source": "a calculated one from the Alexandria database", "space_group": "Cm", "cell": {"a": 8.736, "b": 3.922, "c": 5.468, "beta": 106.68}, "sites": [["Ti", "2a", 0, 0, 0], ["Ti", "2a", 0.2985, 0, 0.6151], ["Ru", "2a", 0.3249, 0, 0.1348], ["Ru", "2a", 0.6464, 0, 0.2989], ["Pt", "2a", 0.6541, 0, 0.8061], ["Pt", "2a", 0.9751, 0, 0.4823]]}}, "values": {"formation_energy_eV_per_atom": -0.728, "energy_above_hull_meV_per_atom": 66, "cohesive_energy_eV_per_atom": 6.28, "band_gap_eV": 0.0, "states_at_fermi_level_per_eV_per_atom": 0.57, "unenhanced_sommerfeld_coefficient_mJ_per_K2_per_mol_of_atoms": 1.35, "density_g_per_cm3": 12.99, "volume_Å3_per_atom": 14.66, "magnetic_order": "none", "formation_energy_with_spin_orbit_eV_per_atom": -0.725, "band_gap_with_spin_orbit_eV": 0.0, "states_at_fermi_level_with_spin_orbit_per_eV_per_atom": 0.57, "dimensions_of_bonding": 3, "is_polar": true, "nearest_neighbours_Å": {"Ti–Ru": 2.62, "Ru–Ru": 2.67, "Ti–Pt": 2.68}, "neighbours": {"Ti1": "5 Ru (2 at 2.62, 2 at 2.69 and 1 at 2.70 Å), 5 Pt at 2.68 to 2.89 Å and 2 Ti at 3.03 Å [cuboctahedron]", "Ti2": "4 Ru (3 at 2.68 and 1 at 2.76 Å), 6 Pt at 2.68 to 2.96 Å and 2 Ti at 3.03 Å [cuboctahedron]", "Ru1": "3 Ru (1 at 2.67 and 2 at 2.79 Å), 5 Ti at 2.68 to 2.76 Å and 4 Pt at 2.77 Å [cuboctahedron]", "Ru2": "4 Ti (2 at 2.62 and 2 at 2.68 Å), 3 Ru (1 at 2.67 and 2 at 2.79 Å) and 5 Pt at 2.70 to 2.80 Å [cuboctahedron]", "Pt1": "6 Ti at 2.68 to 2.96 Å, 4 Ru (1 at 2.70, 1 at 2.73 and 2 at 2.77 Å) and 2 Pt at 2.78 Å [cuboctahedron]", "Pt2": "5 Ti at 2.68 to 2.76 Å, 5 Ru (1 at 2.74, 2 at 2.77 and 2 at 2.80 Å) and 2 Pt at 2.78 Å [cuboctahedron]"}, "lowest_mixture_of_other_formulas": [{"formula": "Ti2RuPt5", "space_group": "Pbam", "share_of_atoms": 0.533, "formation_energy_eV_per_atom": -0.861, "structure_is_by_analogy": true}, {"formula": "TiRu", "space_group": "Pm-3m", "share_of_atoms": 0.4, "formation_energy_eV_per_atom": -0.839, "structure_is_from": "the Materials Project"}, {"formula": "Ru", "share_of_atoms": 0.067}], "energy_above_that_mixture_meV_per_atom": 66}, "notes_on_the_results": {"notes": ["No lower state came from starting with parallel or opposed spins."]}, "run_times": {"relaxation_and_ground_state": ["The learned potential PET-MAD, first guess at the structure, which DFT may not use (6 atoms): 11 s on 4 vCPUs (AMD EPYC).", "r²SCAN single point, 8 runs (6 atoms): from 14 s (405 k-points, light settings) to 45 s (972 k-points) on 4 vCPUs (AMD EPYC), summing to 3.7 min.", "r²SCAN single point, 4 runs (12 atoms, 200 k-points, spin-polarised, light settings): 15 to 33 s each on 16 vCPUs (AMD EPYC), summing to 82 s.", "r²SCAN relaxation (6 atoms, 450 k-points, 6 steps): 14 s on 16 vCPUs (AMD EPYC).", "r²SCAN single point with band energies (6 atoms, 540 k-points, bands at 614 k-points): 17 s on 16 vCPUs (AMD EPYC).", "r²SCAN single point with density of states (6 atoms, 240 k-points, 1,920-point k-mesh for the density of states): 14 s on 16 vCPUs (AMD EPYC).", "r²SCAN+SOC single point with density of states (6 atoms, 240 k-points, 1,920-point k-mesh for the density of states): 35 s on 16 vCPUs (AMD EPYC).", "Together these used 59 vCPU-minutes."]}}